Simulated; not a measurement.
{"formula": "AgScV2O7", "space_group": "C2", "property": "Raman spectrum", "method": {"name": "harmonic modes at Γ, from force constants, Born charges and Raman tensors by perturbation theory in r²SCAN, with Placzek's formula for a powder's areas at 532 nm and 300 K, off resonance", "program": "The DFT code, with our own scripts for the modes, their symmetries and their areas", "known_error": "In our tests on 40 insulators, half of 110 measured Raman lines were met within 1.4%, and nine in ten within 7%; the line of largest area was the one that is measured strongest in 8 of 10 crystals (whose spectra we took from memory), and no efficiency was set against a measured one."}, "notes": ["Strongest means of largest area. Widths aren't calculated, and a narrow line may stand taller.", "Only a few kinds of bond are examined in naming a mode's motion, so it may also stretch others.", "Stability away from Γ wasn't calculated.", "The remaining notes are on the crystal's structure and ground state.", "r²SCAN puts Cu's and Ag's filled d levels too high, so such a compound's gap is typically 0.8 to 1.5 eV too narrow, and can close."], "caution": "Some of these results are doubtful; see the notes after them.", "values": {"lines_allowed_by_symmetry": 30, "strongest_line_cm-1": 434, "strongest_line_percent_of_area": 16, "strongest_line_efficiency_1e-9_per_cm_per_sr": 460, "total_efficiency_1e-9_per_cm_per_sr": 2900, "lines": [{"frequency_cm-1": 30, "symmetry": "B", "area_percent_of_strongest": null, "kinetic_energy_and_motion": "Ag 70%"}, {"frequency_cm-1": 79, "symmetry": "A", "area_percent_of_strongest": 30, "kinetic_energy_and_motion": "O 46%, Ag 37%"}, {"frequency_cm-1": 95, "symmetry": "B", "area_percent_of_strongest": 4, "kinetic_energy_and_motion": "Ag 40%, O 31%, Sc 15%"}, {"frequency_cm-1": 101, "symmetry": "A", "area_percent_of_strongest": 66, "kinetic_energy_and_motion": "O 64%, Ag 18%, V 17%; bends V₂O₇ groups"}, {"frequency_cm-1": 120, "symmetry": "B", "area_percent_of_strongest": 4, "kinetic_energy_and_motion": "O 67%, Ag 18%"}, {"frequency_cm-1": 141, "symmetry": "B", "area_percent_of_strongest": 1, "kinetic_energy_and_motion": "O 86%; bends V₂O₇ groups"}, {"frequency_cm-1": 177, "symmetry": "A", "area_percent_of_strongest": 4, "kinetic_energy_and_motion": "O 54%, V 30%; turns V₂O₇ groups"}, {"frequency_cm-1": 180, "symmetry": "A", "area_percent_of_strongest": 6, "kinetic_energy_and_motion": "O 70%, Sc 19%; bends V₂O₇ groups"}, {"frequency_cm-1": 201, "symmetry": "B", "area_percent_of_strongest": 18, "kinetic_energy_and_motion": "O 46%, Sc 27%, V 25%"}, {"frequency_cm-1": 241, "symmetry": "B", "area_percent_of_strongest": 5, "kinetic_energy_and_motion": "O 50%, Sc 39%"}, {"frequency_cm-1": 272, "symmetry": "A", "area_percent_of_strongest": 33, "kinetic_energy_and_motion": "O 69%, V 22%; bends V₂O₇ groups"}, {"frequency_cm-1": 285, "symmetry": "B", "area_percent_of_strongest": 7, "kinetic_energy_and_motion": "O 59%, Sc 22%, V 19%; bends V₂O₇ groups"}, {"frequency_cm-1": 297, "symmetry": "B", "area_percent_of_strongest": 2, "kinetic_energy_and_motion": "O 59%, Sc 27%"}, {"frequency_cm-1": 309, "symmetry": "A", "area_percent_of_strongest": 3, "kinetic_energy_and_motion": "O 53%, Sc 42%; stretches Sc–O"}, {"frequency_cm-1": 310, "symmetry": "B", "area_percent_of_strongest": 7, "kinetic_energy_and_motion": "O 89%; bends V₂O₇ groups"}, {"frequency_cm-1": 330, "symmetry": "B", "area_percent_of_strongest": 3, "kinetic_energy_and_motion": "O 60%, V 22%, Sc 17%; bends V₂O₇ groups"}, {"frequency_cm-1": 342, "symmetry": "A", "area_percent_of_strongest": 5, "kinetic_energy_and_motion": "O 85%; bends V₂O₇ groups"}, {"frequency_cm-1": 352, "symmetry": "A", "area_percent_of_strongest": 28, "kinetic_energy_and_motion": "O 72%, V 25%; bends V₂O₇ groups"}, {"frequency_cm-1": 364, "symmetry": "A", "area_percent_of_strongest": 20, "kinetic_energy_and_motion": "O 90%; bends V₂O₇ groups"}, {"frequency_cm-1": 369, "symmetry": "B", "area_percent_of_strongest": 48, "kinetic_energy_and_motion": "O 94%; bends V₂O₇ groups"}, {"frequency_cm-1": 410, "symmetry": "B", "area_percent_of_strongest": 7, "kinetic_energy_and_motion": "O 83%; bends V₂O₇ groups"}, {"frequency_cm-1": 434, "symmetry": "A", "area_percent_of_strongest": 100, "kinetic_energy_and_motion": "O 96%; bends V₂O₇ groups"}, {"frequency_cm-1": 535, "symmetry": "A", "area_percent_of_strongest": 20, "kinetic_energy_and_motion": "V 52%, O 48%; stretches V–O symmetrically"}, {"frequency_cm-1": 707, "symmetry": "B", "area_percent_of_strongest": 2, "kinetic_energy_and_motion": "O 76%, V 24%; stretches V–O"}, {"frequency_cm-1": 782, "symmetry": "A", "area_percent_of_strongest": 15, "kinetic_energy_and_motion": "O 65%, V 35%; stretches V–O antisymmetrically"}, {"frequency_cm-1": 795, "symmetry": "B", "area_percent_of_strongest": 6, "kinetic_energy_and_motion": "O 62%, V 38%; stretches V–O antisymmetrically"}, {"frequency_cm-1": 828, "symmetry": "A", "area_percent_of_strongest": 24, "kinetic_energy_and_motion": "O 66%, V 33%; stretches V–O antisymmetrically"}, {"frequency_cm-1": 828, "symmetry": "B", "area_percent_of_strongest": 22, "kinetic_energy_and_motion": "O 67%, V 33%; stretches V–O antisymmetrically"}, {"frequency_cm-1": 905, "symmetry": "B", "area_percent_of_strongest": 37, "kinetic_energy_and_motion": "O 97%; stretches V–O"}, {"frequency_cm-1": 927, "symmetry": "A", "area_percent_of_strongest": 90, "kinetic_energy_and_motion": "O 91%; stretches V–O symmetrically"}], "optical_modes_by_where_symmetry_allows_them": {"Raman and infrared": "14A + 16B"}, "mean_electronic_permittivity": 4.59}, "structure": {"cell": {"a": 7.296, "b": 8.554, "c": 4.951, "beta": 103.48}, "sites": [["Ag", "2a", 0, 0, 0], ["Sc", "2a", 0, 0.6077, 0], ["V", "4c", 0.2082, 0.2661, 0.4141], ["O", "2b", 0, 0.1931, 0.5], ["O", "4c", 0.1252, 0.7846, 0.2859], ["O", "4c", 0.1613, 0.4393, 0.2528], ["O", "4c", 0.2239, 0.635, 0.8028]], "relaxed_in": "r²SCAN", "starting_structure": "a calculated one from the Open Quantum Materials Database"}, "ground_state": {"method": "r²SCAN", "program": "dft", "energy_above_hull_meV_per_atom": 0, "magnetic_order": "none"}, "notes_on_the_results": {"notes": ["Its lines under 50 cm⁻¹ aren't counted among the strongest, in the shares or in the efficiencies. They lie close to the laser's own line, and their areas go nearly as the inverse square of an unsure frequency. As calculated, and in percent of the strongest line above 50 cm⁻¹, the area is 92 at 30 cm⁻¹.", "The line at 927 cm⁻¹ is 90% as strong as the strongest, so a small error could make them change places.", "In the vibration at 434 cm⁻¹, with the largest move of an atom taken as 0.1 Å, the first-order changes of length include 0.00 to +0.02 Å for V–O (1.68 to 1.78 Å long, and changing most at 1.70), +0.01 to +0.08 Å for Sc–O (2.08 to 2.13 Å long, and changing most at 2.13) and −0.09 to −0.08 Å for Ag–O (2.33 to 2.37 Å long, and changing most at 2.33).", "For the three strongest lines above 50 cm⁻¹, the sites with at least 15% of the kinetic energy are: O2 (49%) and O4 (38%) in the A line at 434 cm⁻¹; O3 (43%), O4 (24%) and O2 (24%) in the A line at 927 cm⁻¹; O3 (36%), O1 (23%), Ag (18%) and V (17%) in the A line at 101 cm⁻¹. An element's sites are numbered in the structure's order.", "With a least direct gap of only 2.31 eV in r²SCAN, the Raman strengths are rough, and in our test a gap of 1.2 eV gave ZnO the wrong strongest line. They grow fast as a gap narrows, so any error in the gap shows in them, and a laser of 2.33 eV that is near the real gap, or above it, gives other strengths, by resonance.", "Polar modes are given at their transverse frequencies, with only the Raman area that is scattered within about 15 cm⁻¹ of those. Their longitudinal and oblique waves scatter at other frequencies, up to 971 cm⁻¹, and are left out of the lines, the total and the shares."]}, "run_times": {"this_property": ["r²SCAN DFPT Γ-point phonons, permittivity and Born charges with their ground state (11 atoms, 120 k-points, further k-points of its own for the field's response): 35 s on 16 vCPUs (AMD EPYC).", "r²SCAN DFPT Raman tensors and χ⁽²⁾ with their ground state (11 atoms, 80 k-points, further k-points of its own for the field's response): 43 s on 16 vCPUs (AMD EPYC).", "Together these used 21 vCPU-minutes."]}}